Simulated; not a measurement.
{"formula": "Rb2LiEuBr6", "space_group": "Fm-3m", "property": "effective masses", "method": {"name": "r²SCAN+rVV10 without spin–orbit coupling or phonons, as the bare bands' conductivity masses, averaged over each edge's carriers at 300 K", "program": "The DFT code and BoltzTraP2 26.3.1"}, "notes": ["The distance to the next band is the least at one k-point, among the states within 0.1 eV of the edge.", "The masses are averaged over magnetic domains.", "Spin–orbit coupling on its heavy atoms can change the masses markedly.", "The moments are held in their order, which a real crystal may have lost at 300 K. Another order, even of nearly the same energy, can halve or double a heavy mass.", "The remaining notes are on the crystal's structure and ground state.", "r²SCAN puts Eu's filled 4f levels too high, which narrows the gap of a compound of divalent Eu or closes it, and its volume can be 5% too small. It also binds trivalent Eu too weakly, by about 0.6 eV for each Eu atom beyond its usual error, in our test against measurement.", "Beside the open 4f shell of trivalent Ce, Eu or Yb, the gap in r²SCAN+rVV10 usually opens at the 4f levels, and was 4 to 8 times too narrow in our tests on five oxides.", "r²SCAN+rVV10 can choose the wrong magnetic order, or give one to a crystal that really has none."], "caution": "Some of these results are doubtful; see the notes after them.", "structure": {"cell": {"a": 10.948}, "sites": [["Rb", "8c", 0.25, 0.25, 0.25], ["Li", "4a", 0, 0, 0], ["Eu", "4b", 0.5, 0.5, 0.5], ["Br", "24e", 0.2429, 0, 0]], "relaxed_in": "r²SCAN+rVV10", "starting_structure": "a guess, made by putting other elements into another crystal's structure, and relaxing or resizing it with learned potentials"}, "values": {"electron_mass_mₑ": 10, "electron_density_of_states_mass_mₑ": 5.3, "effective_density_of_conduction_states_at_300_K_per_cm3": 3.1e+20, "distance_to_the_next_conduction_band_of_its_spin_eV": 4.16, "hole_mass_mₑ": 2.0, "hole_density_of_states_mass_mₑ": 5.2, "effective_density_of_valence_states_at_300_K_per_cm3": 3e+20, "distance_to_the_next_valence_band_of_its_spin_eV": 0.0}, "ground_state": {"method": "r²SCAN+rVV10", "program": "dft", "energy_above_hull_meV_per_atom": 38, "magnetic_order": "antiferromagnetic", "kind_of_order_is_decided_in_this_method": false}, "notes_on_the_results": {"notes": ["The gap of these bands, 0.18 eV, is well under HSE06's, 1.45, so their edges may be other states than the real ones, or have other shapes.", "The magnetic cell is twice as large as the crystal's primitive cell. That folds the bands, so the next band can be the same one, brought from another wavevector.", "The remaining notes are on the crystal's structure and ground state.", "Its Eu has a moment of about 6 μB, which marks it as trivalent, or nearly so. The real trivalent ion has no moment in its ground state, since its orbital moment, which is left out here, cancels its spin. r²SCAN+rVV10 also puts its one empty majority-spin 4f level at or just above the Fermi level, which closes any real gap or makes it far too narrow.", "The magnetic order is undecided, since the lowest states are too close to rank with confidence. The spins lie 7.7 Å or more apart and hardly couple, so they would be paramagnetic at all but the lowest temperatures.", "A distortion to a lower symmetry strains the crystal by up to 1.6% and shifts atoms by up to 0.02 Å, which is averaged out in the structure that is given."], "on_the_method": {"known_error": "We have no test on magnets or on bands as narrow as its electrons', whose masses depend strongly on the functional, and whose real carriers often hop as small polarons."}}, "run_times": {"this_property": ["r²SCAN+rVV10 single point with band energies, 6 runs (20 atoms, 64 k-points, spin-polarised): from 24 s (bands at 16 k-points) to 2.8 min (bands at 320 k-points) on 16 vCPUs (Intel Xeon), summing to 8.4 min.", "BoltzTraP2, band interpolation and Boltzmann transport (20 atoms, 22 bands, 400 irreducible k-points): 10 s on 4 vCPUs (Intel Xeon).", "Together these used 2.3 vCPU-hours."]}}